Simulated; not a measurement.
{"formula": "Ag5TeO6", "space_group": "C2/m", "property": "orbital make-up of the electronic states", "method": {"name": "r²SCAN, with Löwdin's projections of the states", "program": "our DFT code", "known_error": "In our tests on 61 crystals, our DFT code and VASP agreed within 0.05 eV on a centre and 1 point on a share nine times in ten, but another choice of orbitals often changes a share by 10 to 60% of itself, and typically moves a centre by 0.1 eV, or by 0.3 for an early metal's d and 0.7 for a metal's p."}, "notes": ["Our DFT code projects the states on free atoms' orbitals, made orthogonal by Löwdin's method, and our own script averages over energy, so counts and shares are approximate.", "A shell's centre is the mean energy of the middle 80% of its filled states, over all its element's atoms, and its marks are the means around their 10% and 90% points. Its count includes its share of the bonds, so a formally empty shell has one too.", "What a shell has below the lowest energy that is counted, as in the 2s bands of N, O and F, is left out, so its count can be short.", "Energies are from the Fermi level, and states are counted down to −12 eV, or −17 for Te 5s. A shell may have gaps between its marks, so its centre is a mean and needn't be a level. Weight in a distant band can pull a mark far out, and the centre too.", "Densities of states are of both spins, and are converged to about 5%, except beside narrow peaks and in dips. Those at the Fermi level are averaged over about 0.1 eV, so beside a steep edge they take in its tail.", "The rest of the states lies in shells that aren't named, such as most elements' outer s, or in no orbital, as between the atoms. Most metals' empty p shells aren't projected on, so their neighbours' counts and shares take in part of that weight.", "These states are calculated without spin–orbit coupling, which would split Te 5p."], "caution": "The crystal's structure or ground state is in some doubt; see the notes after the results.", "structure": {"cell": {"a": 6.084, "b": 10.015, "c": 5.943, "beta": 116.1}, "sites": [["Ag", "2a", 0, 0, 0], ["Ag", "4g", 0, 0.3286, 0], ["Ag", "4h", 0, 0.1709, 0.5], ["Te", "2d", 0, 0.5, 0.5], ["O", "4i", 0.2912, 0, 0.67], ["O", "8j", 0.2065, 0.3627, 0.7317]], "relaxed_in": "r²SCAN", "starting_structure": "a calculated one from the Alexandria database"}, "values": {"filled_shells": {"Ag 4d": {"electrons_per_atom": 9.8, "centre_eV": -2.64, "lower_mark_eV": -4.5, "upper_mark_eV": -1.2}, "Te 5s": {"electrons_per_atom": 0.7, "centre_eV": -10.5, "lower_mark_eV": -10.6, "upper_mark_eV": -8.1}, "Te 5p": {"electrons_per_atom": 1.3, "centre_eV": -6.38, "lower_mark_eV": -7.0, "upper_mark_eV": -2.3}, "O 2p": {"electrons_per_atom": 5.0, "centre_eV": -3.88, "lower_mark_eV": -6.6, "upper_mark_eV": -0.9}}, "states_at_the_fermi_level_per_eV_per_atom": 0.21, "mean_states_per_eV_per_atom_in_ranges_from_the_fermi_level": {"−1.5 to 0 eV": 0.68, "−0.3 to 0 eV": 0.29, "0 to 0.3 eV": 0.25, "0 to 1.5 eV": 0.082}, "shares_at_the_fermi_level_percent": {"O 2p": 52, "Ag 4d": 44, "the rest": 4}, "states_at_the_fermi_level_per_eV_per_atom_of_its_element": {"Ag 4d": 0.22, "Te 5s": 0.003, "Te 5p": 0.009, "O 2p": 0.21}}, "ground_state": {"method": "r²SCAN", "program": "our DFT code", "energy_above_hull_meV_per_atom": 12, "magnetic_order": "none"}, "notes_on_the_results": {"notes": ["Within 1.5 eV of the Fermi level the density of states, per eV and atom and averaged over about 0.1 eV, is highest (1.19) at the lower end of that range. Within 1.5 eV of the Fermi level it is lowest (0.021) at +0.55 eV.", "The remaining notes are on the crystal's structure and ground state.", "Another structure of this formula, one built by analogy with a form of Ag₅IO₆, in space group R-3c, lies 6 meV per atom below the crystal.", "By the formula's charges, there are holes on its Ag or its anions, which r²SCAN may spread too far. So the real crystal may have moments or a gap, as most other salts with such holes do in our calculations."]}, "run_times": {"this_property": ["Our DFT code, r²SCAN single point with density of states (12 atoms, 448 k-points, 2,352-point k-mesh for the density of states): 46 s on 16 vCPUs (AMD EPYC)."]}}